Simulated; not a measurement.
{"formula": "InSbTe3", "space_group": "P2_1/m", "property": "lattice thermal conductivity", "of": {"temperature_K": 300}, "method": {"name": "the phonons' Boltzmann equation with three-phonon, four-phonon and isotope scattering but none by electrons, and wave-like tunnelling between branches, on forces from r²SCAN+rVV10", "program": "The DFT code, phono3py 4.13 and FourPhonon 1.3, with our own scripts for the force constants", "known_error": "In our test of r²SCAN+rVV10 near 300 K on 14 crystals of layers or chains, and none of molecules, it was typically a factor of 1.4 from the measured value, and mostly too high. None of those was a metal or a magnet, or held hydrogen."}, "notes": ["The crystal is taken as perfectly ordered, and any mixing of its elements on one kind of site, as in a solid solution, would usually lower the conductivity, and greatly if their masses differ widely.", "The conductivity is a mean over directions, for the perfect lattice as it is at 0 K, whether or not that survives to this temperature.", "The force constants were fitted to the forces in 142 randomly displaced supercells, without the long-range forces of Born charges, which need a gap.", "Across weak bonds the value is the least sure: in three layered crystals, other random supercells moved it by 11 to 24%, and the ratio of the best direction to the worst by up to 37%.", "The strongest bonds set the cubic forces' share, which says little of a loosely held atom.", "The carriers' medians are weighted by the heat that each mode carries, and that of the free path needn't be the product of the other two. These medians follow whichever modes still carry the heat, so more scattering can raise them.", "The carriers' speed along a direction is only its part that way, and the figures that name no direction are of the mean.", "Branches are counted from the lowest at each wavevector.", "The phonons' mesh has 945 wavevectors, and a listed mode's share of the heat is that of all its equivalent wavevectors together. The modes nearest Γ also stand for the longer waves that the mesh misses, so their shares, and those of the lowest frequencies, depend on the mesh.", "Tunnelling between branches is in the conductivity, and is left out of the shares of the heat and of the medians.", "An element's sites are numbered in the order in which the structure lists them.", "The heat capacity and the diffusivity too are the vibrations' alone.", "The supercells' electrons are smeared by 0.2 eV, which weakens any anomaly that comes from the Fermi surface.", "Wavevectors q are in the reciprocal axes of the conventional cell.", "The values leave out spin–orbit coupling."], "caution": "The crystal's structure or ground state is in some doubt; see the notes after the results.", "structure": {"cell": {"a": 7.307, "b": 4.265, "c": 10.374, "beta": 89.34}, "sites": [["In", "2e", 0.0833, 0.25, 0.1871], ["Sb", "2e", 0.4122, 0.25, 0.8083], ["Te", "2e", 0.0808, 0.25, 0.6554], ["Te", "2e", 0.4186, 0.25, 0.3479], ["Te", "2e", 0.7631, 0.25, -0.0044]], "relaxed_in": "r²SCAN+rVV10", "starting_structure": "a calculated one from the Alexandria database"}, "values": {"conductivity_W_per_m_K": 1.2, "conductivity_by_axis_W_per_m_K": {"a": 1.4, "b": 1.6, "c": 0.46}, "isotopically_pure_conductivity_W_per_m_K": 1.2, "conductivity_in_100_nm_grains_W_per_m_K": 0.85, "conductivity_by_axis_within_one_100_nm_grain_W_per_m_K": {"a": 1.0, "b": 1.3, "c": 0.28}, "frequency_below_which_heat_is_carried_in_100_nm_grains_cm-1": {"50%": 32, "90%": 92}, "percent_of_heat_by_the_lowest_three_branches_in_100_nm_grains": 69, "lattice_thermal_diffusivity_mm2_per_s": 0.92, "isochoric_heat_capacity_MJ_per_m3_K": 1.26, "heat_carriers": {"median_free_path_nm": 28, "median_speed_km_per_s": 1.5, "median_lifetime_ps": 17, "percent_of_heat_capacity_that_carries_half_the_heat": 0.8}, "heat_carriers_along_the_best_direction": {"median_speed_km_per_s": 1.2, "median_lifetime_ps": 12, "percent_of_heat_capacity_that_carries_half_the_heat": 0.78}, "heat_carriers_along_the_worst_direction": {"median_speed_km_per_s": 1.0, "median_lifetime_ps": 48, "percent_of_heat_capacity_that_carries_half_the_heat": 0.09}, "frequency_below_which_heat_is_carried_cm-1": {"50%": 25, "90%": 74}, "percent_of_heat_by_frequency_cm-1": {"0 to 20": 39, "20 to 40": 36, "40 to 60": 11, "60 to 80": 5, "80 to 100": 3, "100 to 120": 2, "over 120": 4}, "percent_of_heat_by_branch": {"1": 21, "2": 26, "3": 30, "4": 2, "5": 2, "6": 2, "7 to 30": 17}, "modes_that_carry_the_most_heat": [{"branch": 3, "at": "q = (1/9, 0, 0)", "equivalent_wavevectors": 2, "frequency_cm-1": 15, "speed_km_per_s": 3.0, "lifetime_ps": 74, "percent_of_heat": 3.4}, {"branch": 3, "at": "q = (0, 1/15, 0)", "equivalent_wavevectors": 2, "frequency_cm-1": 16, "speed_km_per_s": 3.0, "lifetime_ps": 53, "percent_of_heat": 2.6}, {"branch": 3, "at": "q = (0, 0, 1/7)", "equivalent_wavevectors": 2, "frequency_cm-1": 11, "speed_km_per_s": 2.3, "lifetime_ps": 98, "percent_of_heat": 2.2}, {"branch": 3, "at": "q = (1/9, 1/15, 0)", "equivalent_wavevectors": 4, "frequency_cm-1": 23, "speed_km_per_s": 3.0, "lifetime_ps": 27, "percent_of_heat": 2.1}, {"branch": 3, "at": "q = (0, 1/15, 1/7)", "equivalent_wavevectors": 4, "frequency_cm-1": 19, "speed_km_per_s": 2.7, "lifetime_ps": 33, "percent_of_heat": 2.0}, {"branch": 3, "at": "q = (1/9, 1/15, 1/7)", "equivalent_wavevectors": 4, "frequency_cm-1": 25, "speed_km_per_s": 2.8, "lifetime_ps": 32, "percent_of_heat": 1.9}, {"branch": 2, "at": "q = (1/9, 1/15, 0)", "equivalent_wavevectors": 4, "frequency_cm-1": 11, "speed_km_per_s": 1.6, "lifetime_ps": 84, "percent_of_heat": 1.8}, {"branch": 2, "at": "q = (0, 1/15, 0)", "equivalent_wavevectors": 2, "frequency_cm-1": 10, "speed_km_per_s": 1.9, "lifetime_ps": 86, "percent_of_heat": 1.6}], "heat_capacity_weighted_anharmonic_linewidth_percent_of_frequency": 3.8, "cubic_forces_at_classical_thermal_displacements_percent_of_harmonic": 23, "four_phonon_percent_of_heat_carrying_phonons_scattering": 7, "tunnelling_percent_of_conductivity": 12}, "ground_state": {"method": "r²SCAN+rVV10", "program": "dft", "energy_above_hull_meV_per_atom": 13, "magnetic_order": "none"}, "notes_on_the_results": {"notes": ["In r²SCAN+rVV10 the crystal has no gap, or one of under 0.1 eV. Heat that electrons carry, which is most of a good metal's, is left out, and so is their scattering of phonons. In our test, InAs, InSb and black phosphorus, whose calculated gaps are under 0.1 eV, came within 13% of their measured conductivities. Cu, TiC and θ-TaN came within 15% of the lattice's part in published calculations that have that scattering, but W was 4 times as high. Al was about 2 to 3.5 times as high as published even without it. TiN, HfN, TaC and NbC, which were checked for their high values, were 4 to 9 times as high as published lattice parts.", "The conductivity would be 7% higher without four-phonon scattering, and 1% lower in the relaxation-time approximation.", "Our own correction for the longest sound waves, which phono3py's mesh samples poorly, gives 11% of the conductivity.", "The grains' walls are taken to scatter every phonon. The conductivity in grains includes 0.14 W/(m K) of tunnelling, which was calculated again with the walls' scattering added to the modes' widths. The values by axis within one grain include tunnelling.", "Tunnelling isn't calculated again for the mean values without four-phonon scattering and with one isotope of each element, but is held at 0.14 W/(m K).", "By the fitted force constants, the lowest optical mode at Γ is 36 cm⁻¹, moving the atoms mostly along a, with 59% of its kinetic energy on Te (34% on Te2 and 23% on Te1), 24% on In and 17% on Sb; and the lowest mode of the waves that double the cell, at q = (0, 0, 1/2), is 15 cm⁻¹, moving the atoms mostly along a, with 61% of its kinetic energy on Te (21% on Te3 and 20% on Te2), 20% on Sb and 19% on In. Under 40 cm⁻¹ the fit can be off by tens of cm⁻¹, and can hide a weak instability. A mode can be low because its atoms are heavy, so these shares needn't show which atom is held most loosely.", "A separate calculation of its harmonic spectrum, by frozen waves, found no imaginary mode at its own wavevectors.", "The remaining notes are on the crystal's structure and ground state.", "The crystal's relaxation moved far from the starting structure.", "The ground state's bands, in r²SCAN+rVV10, touch or overlap only slightly, and that functional can close a real gap."]}, "run_times": {"this_property": ["Drawing of randomly displaced supercells: 1 s on 4 vCPUs (AMD EPYC).", "r²SCAN+rVV10 single point, 146 runs: from 12 s (30 atoms, 24 k-points) to 1.8 min (50 atoms, 40 k-points) on 16 vCPUs, summing to 78 min.", "phono3py and FourPhonon, phonon Boltzmann transport with three-phonon scattering and randomly sampled four-phonon processes, after a fit of force constants to given forces (10 atoms, 945 three-phonon q-points): 5.9 min on 16 vCPUs (AMD EPYC).", "Together these used 22 vCPU-hours."]}}